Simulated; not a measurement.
{"formula": "Mg4TaNb3N8", "space_group": "R-3m", "property": "optical response and colour of a metal", "method": {"name": "r²SCAN", "program": "dft", "known_error": "In our tests on 21 metals, its reflectance near 633 nm missed the measured one by 4 percentage points in the median, but by 19 to 28 in copper, TiN and AuAl₂, and in an earlier test by 38 in VN."}, "notes": ["The spectrum is that of independent particles, without local fields or spin–orbit coupling. The free electrons' damping isn't calculated, but taken as 0.1 eV. The transitions between bands are smeared by 0.1 eV, and their lifetimes, which would smooth peaks and dips, are left out.", "A reflectance is a flat surface's at normal incidence, and the colour is that of its mirror reflection in daylight. They and ε are means over polarisations. The film is free-standing and has that mean ε, and the sunlight is AM1.5G. The sphere is far smaller than the wavelength, and a value for a range is a mean over photon energy. The dip is the lowest clear local minimum from 390 to 750 nm, and its place is only rough.", "The lowest plasmon is taken as the first energy at which ε₁ rises through zero with an ε₂ under 2, or under 5 if that zero is sharp. The strongest peak of energy loss can lie far higher."], "values": {"unscreened_plasma_energy_of_free_electrons_eV": 5.02, "least_unscreened_plasma_energy_over_polarisations_eV": 2.61, "polarisation_of_plasmon_and_onset": "across c", "lowest_plasmon_eV": 1.94, "interband_onset_eV": null, "width_of_clear_window_above_plasmon_eV": 0.23, "reflectance_percent": {"450 nm": 31, "550 nm": 19, "633 nm": 14, "650 nm": 27}, "permittivity_at_633_nm": {"ε1": 2.2, "ε2": 0.77}, "dip_in_reflectance": {"wavelength_nm": 610, "reflectance_percent": 9}, "interband_ε2": {"0.5 eV": 2.0, "0.75 eV": 0.56, "1 eV": 0.34, "1.25 eV": 0.33, "1.5 eV": 0.38, "2 eV": 0.42, "3 eV": 7.6, "5 eV": 3.5}, "colour_CIELAB": {"L*": 50, "a*": -2, "b*": -22, "C*": 22}, "sunlight_absorbed_by_an_opaque_piece_percent": 51, "daylight_through_a_10_nm_film_percent": 79, "width_of_hyperbolic_range_eV": 0.8, "absorption_of_a_small_sphere_in_water_um2_per_um3": {"400 to 700 nm": 13, "700 to 1350 nm": 18}, "mean_interband_ε2_from_800_to_2500_nm": 0.54}, "structure": {"cell": {"a": 6.104, "c": 15.495}, "sites": [["Mg", "3a", 0, 0, 0], ["Mg", "9e", 0.5, 0, 0], ["Ta", "3b", 0, 0, 0.5], ["Nb", "9d", 0.5, 0, 0.5], ["N", "6c", 0, 0, 0.2486], ["N", "18h", 0.1649, 0.8351, 0.5811]], "relaxed_in": "r²SCAN", "starting_structure": "a calculated one from the Alexandria database"}, "ground_state": {"method": "r²SCAN", "program": "dft", "energy_above_hull_meV_per_atom": 105, "magnetic_order": "none"}, "notes_on_the_results": {"notes": ["The free electrons' plasma energy is 5.02 eV (5.9 across c and 2.6 along c). The plasmon is given for light polarised across c, where the crystal conducts best. With the transitions between bands, the lowest plasmon lies at 1.94 eV, where that polarisation's ε₁ rises through zero and ε₂, with the free electrons' part, is 1.0. By axis, the lowest plasmons are: 1.94 eV across c and 1.00 eV along c.", "Up to 8 eV, the mean ε₂ of the transitions between bands has a local peak of 7.6 at 3.0 eV. For light polarised across c, the ε₂ of the transitions between bands is already over 1 at 0.3 eV, the lowest energy that is looked at, so no onset is given. But it falls under 1 higher up. Counting only energies below 5 eV, it stays there longest from 0.67 eV, and that stretch ends at 2.17 eV. It stays under 1 from the plasmon up to 2.17 eV, which is a clear window of 0.23 eV.", "At 633 nm, depending on the polarisation, it reflects 12% across c and 18% along c, a contrast of 6 points.", "Between 0.5 and 5 eV, a small sphere of it in water absorbs with its most prominent peak at 1.72 eV, where its cross-section for each volume is 101 μm² per μm³ and ε is −3.4 + 1.2i for the polarisation that absorbs most. The sphere's plasmon needs ε₁ near −3.5 and a small ε₂.", "From 1.07 eV to 1.87 eV the crystal is hyperbolic: ε₁ is negative for one polarisation and positive for another, and in both larger in size than ε₂. The loss matters least at 1.37 eV, where ε is −11 + 1.7i across c and 3.6 + 0.54i along c. Its lower end is set by the positive ε₁, and just beyond it ε is 0.79 + 0.86i along c. Its upper end is set by the negative ε₁, and just beyond it ε is −0.94 + 1.1i across c."]}, "run_times": {"this_property": ["r²SCAN single point with independent-particle optics (16 atoms, 7×7×7 k-mesh, 144 bands, k·p interpolation between the k-points): 2.0 min on 4 vCPUs (AMD EPYC)."]}}